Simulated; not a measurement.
{"formula": "BaPt2S3", "space_group": "P4_12_12", "property": "band gap", "method": {"name": "HSE06, without phonons or spin–orbit coupling, but for the values that name the coupling", "program": "dft", "known_error": "In our tests on nine compounds of Pd, Pt or Ir without moments, none an oxide, fluoride or chloride, HSE06 missed the measured gap by 0.3 eV on average, either way."}, "notes": ["HSE06's band edges were sought on its k-mesh, at points where the ground state's bands lie at or near their edges, and where its own levels pointed to a narrower gap. So a place that symmetry doesn't fix is usually taken from those bands, and is only rough.", "The change that spin–orbit coupling makes to the gap is from HSE06 made self-consistent with it.", "Coordinates of k are in the reciprocal axes of the conventional cell."], "structure": {"cell": {"a": 6.815, "c": 12.387}, "sites": [["Ba", "4a", 0.1768, 0.1768, 0], ["Pt", "8b", 0.0062, 0.25, 0.3749], ["S", "4a", 0.7444, 0.7444, 0], ["S", "8b", 0.165, 0.256, 0.7461]], "relaxed_in": "r²SCAN", "starting_structure": "a measured one from the Crystallography Open Database"}, "values": {"band_gap_eV": 2.07, "gap_type": "indirect", "valence_top_at": "Γ", "conduction_bottom_at": "near k = (0.37, 0.34, 0)", "least_direct_gap_eV": 2.28, "least_direct_gap_at": "Γ", "band_gap_with_spin_orbit_eV": 2.06, "least_direct_gap_with_spin_orbit_eV": 2.2}, "ground_state": {"method": "r²SCAN", "program": "dft", "energy_above_hull_meV_per_atom": 0, "band_gap_eV": 1.25, "band_gap_with_spin_orbit_eV": 1.23, "magnetic_order": "none"}, "run_times": {"this_property": ["HSE06 single point with band energies (24 atoms, 32 k-points, bands at 3 k-points): 64 s on 32 vCPUs (AMD EPYC).", "HSE06 single point with band energies (24 atoms, 8 k-points, bands at 1 k-point): 39 s on 16 vCPUs (AMD EPYC).", "HSE06+SOC single point with band energies (24 atoms, 8 k-points, bands at 1 k-point): 2.9 min on 32 vCPUs (AMD EPYC).", "Together these used 2.3 vCPU-hours."]}}